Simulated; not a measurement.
{"formula": "Bi2NiMnO6", "space_group": "P2_1/c", "property": "refractive index and optical absorption", "method": {"name": "r²SCAN+U by independent particles, moved to HSE06's gap, without excitons, local fields, phonons or spin–orbit coupling", "program": "dft", "known_error": "We have no test on magnets, and in our tests on 54 other crystals with direct gaps over 1.2 eV, it missed the refractive index measured below the gap by 3% on average."}, "notes": ["In a magnet one shift for all transitions is crude, and those within an ion's own shell, which colour many such crystals, are missing. If p, d or f levels of Bi form a band edge, spin–orbit coupling mixes them, which can brighten a weak or forbidden transition, though not one that parity forbids.", "Spin–orbit coupling, which is left out, narrows the band gap by an estimated 0.09 eV, and may move the onsets by as much.", "The onsets share the error of HSE06's gap. In our tests on 44 magnetic insulators of 3d metals, HSE06 missed the measured gap, mostly an edge of absorption, by 0.7 eV on average, and was usually too wide.", "The remaining notes are on the crystal's structure and ground state.", "In our tests on oxides, the gap in r²SCAN with a U missed measured ones by 0.5 eV on average, and was about as often too wide as too narrow.", "r²SCAN+U can choose the wrong magnetic order, or give one to a crystal that really has none."], "caution": "Some of these results are doubtful; see the notes after them.", "structure": {"cell": {"a": 5.359, "b": 5.621, "c": 9.37, "beta": 124.76}, "sites": [["Bi", "4e", 0.2352, 0.0555, 0.7427], ["Ni", "2a", 0, 0, 0], ["Mn", "2d", 0.5, 0, 0.5], ["O", "4e", 0.1703, 0.1891, 0.4659], ["O", "4e", 0.2588, 0.7195, 0.4526], ["O", "4e", 0.3441, 0.0288, 0.2589]], "relaxed_in": "r²SCAN+U (U = 2.4 eV on Ni and 1.7 eV on Mn)", "starting_structure": "a calculated one from the Materials Project"}, "values": {"refractive_index_at_long_wavelengths": 2.69, "electronic_permittivity": 7.22, "refractive_index_at_589_nm": 2.93, "refractive_index_at_589_nm_by_polarisation": {"along b": 2.9, "nearly perpendicular to the ab plane": 2.93, "at 5° from a": 2.96}, "birefringence_at_long_wavelengths": 0.046, "birefringence_at_589_nm": 0.067, "abbe_number": null, "onset_of_direct_absorption_at_1_per_μm_eV": 2.38, "onset_above_band_gap_eV": 0.46, "onset_of_direct_absorption_at_10_per_μm_eV": 3.01, "direct_absorption_at_589_nm_per_μm": 0.0091, "efficiency_of_an_ideal_solar_cell_0.5_μm_thick_by_direct_absorption_percent": 12.0}, "ground_state": {"method": "r²SCAN+U", "program": "dft", "energy_above_hull_meV_per_atom": 19, "magnetic_order": "ferromagnetic"}, "notes_on_the_results": {"notes": ["Every transition is moved up by 0.88 eV, which makes the least direct gap 2.09 eV, as in HSE06. The band gap in HSE06 is 1.93 eV, and without phonons nothing is absorbed between the two.", "The transition across r²SCAN+U's least direct gap, at Γ, is forbidden or nearly so: its Kane energy 2|p|²/m is under 0.01 eV. The first transition at that point whose mean Kane energy is 1 eV or more lies 1.63 eV higher.", "The polarisations' onsets lie close together: their spread, from where one reaches 1 per μm to where all do, is 0.06 eV.", "Up to 9 eV, the mean ε₂, smoothed, has peaks of 6.5 at 4.0 eV and 8.7 at 5.8 eV.", "Light of 589 nm lies above the direct gap, so the index there is the real part of a complex one, which we haven't tested and which can change fast with the wavelength. The mean index rises by 0.2753 from 656 to 486 nm, for an Abbe number of 7.0, which doesn't count, since the crystal absorbs at or near those wavelengths.", "Sunlight (AM1.5G) offers 16.3 mA/cm² above the band gap of 1.93 eV, of which a film 500 nm thick on a mirror, with no reflection at its front, absorbs 8.1. With only the radiative loss of a perfect absorber with that gap, a film's efficiency would be 12.0%."]}, "run_times": {"this_property": ["HSE06 single point with band energies (20 atoms, 36 k-points, bands at 5 k-points, spin-polarised): 6.6 min on 16 vCPUs (Intel Xeon).", "r²SCAN+U single point with independent-particle optics, 2 runs (20 atoms, 200 k-points, spin-polarised): 70 s (1 k-point for the optics, 46 empty bands) and 15 min (74 empty bands) on 16 vCPUs (Intel Xeon).", "Together these used 6.0 vCPU-hours."]}}